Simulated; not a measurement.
{"material": "amorphous SiO₂/largely crystalline HfO₂ with an oxide layer of V", "family": "dipole layers between amorphous silica and largely crystalline hafnia", "design": {"dopant": "V", "codopant": null, "share": 50}, "added_cations_1e14_per_cm2": {"V": 7.26}, "method": "Learned potentials made this structure. NEP89 quenched the two films, and PET-MAD relaxed them, and then, with every mass set to 25 u, melted the middle of the stack at 5000 K, held it at 3200 K for 4.5 ps, cooled it to 1400 K in 9 ps and then to 100 K, and relaxed it. r²SCAN at 500 eV (PAW, Γ point, dipole correction) then relaxed it for up to 12 steps, towards 0.12 eV/Å. Atoms tagged 0 stayed where the potentials put them, and those tagged 2 moved as one body. The undoped stacks' and crystalline oxides' values were calculated beforehand in the DFT code, with the same PAW files. A threshold shift is the vacuum step of a blank, which is the same stack with a layer of HfO₂, less this stack's.", "check_against_measurements": "This method missed its check: for six elements, differences between mean shifts were 0.32 V off, where 0.25 was allowed and predicting no change gives 0.44. That supports a large change's direction, and not its size. The other quantities are unchecked. No measured shift was compared for V.", "limits": "There is no silicon channel, gate metal or fixed charge, and the layer was put at the interface by hand. The potentials have no explicit long-range electrostatics. PET-MAD's energies favour large dipoles more than r²SCAN's do, so it probably exaggerates differences between layers. The slab's free faces can set its gap. The melt's height is fixed by an assumed volume for each oxide, which the added thickness mostly repeats.", "note": "This is one small glass. Its step scatters from glass to glass by 0.6 to 1.2 V, depending on the layer, so only the mean of many is a prediction. A state's shares are as the DFT code divides it among the atoms, and another division would give other shares.", "zero_of_the_shifts": "The blank only adds HfO₂ to HfO₂, which should shift nothing, yet its vacuum step lies 0.26 ± 0.05 V from that of the stack with no layer, for an unknown cause. So the zero of these shifts is unsure by about that much, and those from the blank were mostly more negative than the measured ones.", "threshold_shift_of_all_cells_V": {"mean": -0.254, "standard_error": 0.067, "cells": 125, "mean_from_the_stack_with_no_layer": 0.003}, "r2SCAN": {"vacuum_step_hafnia_less_silica_eV": -2.058, "slab_gap_eV": 1.58, "highest_filled_state_shares": {"O": 0.96, "Si": 0.04, "Hf": 0.0, "V": 0.0}, "lowest_empty_state_shares": {"O": 0.24, "Si": 0.0, "Hf": 0.03, "V": 0.73}, "threshold_shift_V": 0.887, "largest_force_left_eV_per_angstrom": 0.077, "dopants": {"V": {"effective_coordination_number": 3.95, "oxygen_bond_angstrom": 1.733, "share_of_its_oxygens_on_Si": 0.16, "share_of_its_oxygens_on_Hf": 0.69}}, "Si_O_Si_bridges": 46, "oxygens_on_one_Si": 5, "O_O_bonds": 0}, "structure_from_the_learned_potentials": {"cell_angstrom": [10.5, 10.5, 30.0], "elements": "O O O O O Si Si O O O O O O O Si O O Si O O O Si Si Si Si O O Si O O O Si O Si O O O O O O O Si O O O Si O Si O O Si Si O O Si O Si O O Si Si O O O Si O Si O O Si O Si Hf Hf Hf Hf Hf O O O O Hf O O Hf O Hf Hf Hf O O O O Hf O Hf O O O O O O O O O O O O O O O Hf Hf O Hf O Hf O O O Hf O Hf O O O O Hf O Hf O Hf Hf Hf O O O O O O O O O Hf O O O V O O O V O V V V O O O O O O V O V O O O O O V O", "tags": "1110111100111110000111101000101100000110110110000100000100101100011000012121212121222121221112221112222122112112122122121111221111112122122122111111111111111111111111111111", "positions_angstrom": [[10.337, 8.83, 16.016], [2.444, 7.715, 10.494], [2.311, 4.439, 9.981], [6.349, 4.383, 5.791], [7.098, 8.892, 9.43], [3.282, 7.764, 11.883], [2.571, 2.929, 10.84], [4.826, 7.339, 11.555], [3.03, 7.819, 6.143], [0.044, 4.913, 8.522], [10.207, 0.289, 9.984], [6.122, 5.029, 11.534], [8.578, 9.678, 11.749], [3.747, 3.856, 11.843], [2.321, 0.053, 11.837], [4.617, 9.996, 6.312], [5.6, 1.878, 5.797], [1.66, 4.864, 8.578], [2.139, 3.711, 7.546], [2.792, 1.582, 12.003], [7.493, 7.304, 11.466], [5.431, 3.591, 11.766], [2.462, 8.918, 9.417], [7.954, 4.515, 6.055], [6.125, 6.542, 10.971], [3.749, 8.804, 8.492], [10.024, 2.492, 7.477], [2.183, 3.877, 5.925], [5.758, 2.678, 10.456], [4.959, 3.397, 7.871], [0.745, 10.337, 12.318], [9.832, 2.992, 11.302], [3.728, 3.622, 5.495], [8.817, 10.15, 6.191], [9.662, 0.844, 5.46], [1.021, 2.878, 5.329], [1.15, 9.013, 8.49], [5.781, 3.003, 13.237], [6.227, 6.503, 9.341], [2.187, 6.271, 7.983], [0.925, 2.908, 11.177], [6.219, 3.118, 14.822], [5.723, 0.973, 8.27], [9.553, 8.293, 9.839], [2.485, 10.284, 10.248], [6.803, 7.678, 8.342], [1.872, 5.429, 5.516], [10.202, 9.527, 8.974], [5.679, 7.827, 7.173], [3.159, 9.281, 12.509], [5.149, 3.364, 6.243], [10.038, 2.383, 5.849], [9.385, 9.998, 7.693], [8.171, 4.303, 7.671], [5.798, 0.552, 6.688], [3.442, 2.191, 9.62], [9.48, 3.697, 8.419], [8.848, 3.365, 5.309], [9.276, 1.642, 12.007], [4.233, 8.568, 6.978], [8.159, 8.545, 10.657], [9.099, 3.173, 9.878], [7.244, 10.468, 6.308], [8.555, 5.945, 5.539], [9.135, 7.288, 6.258], [6.074, 1.716, 15.576], [4.962, 2.263, 9.052], [8.223, 7.359, 7.617], [0.26, 7.228, 6.436], [1.817, 6.752, 6.471], [8.934, 8.699, 5.457], [9.844, 0.2, 11.573], [1.083, 1.35, 24.255], [2.822, 3.184, 19.249], [3.678, 3.1, 23.17], [0.066, 8.411, 20.563], [8.926, 6.6, 23.146], [4.403, 4.662, 18.725], [2.561, 4.848, 22.874], [6.566, 9.709, 20.676], [7.806, 4.851, 22.862], [9.306, 7.135, 15.881], [5.048, 3.104, 24.643], [7.49, 10.094, 24.68], [6.342, 1.348, 24.266], [9.112, 10.304, 20.883], [3.678, 6.602, 23.167], [8.23, 2.952, 19.505], [8.924, 10.1, 23.146], [2.235, 3.097, 24.691], [6.524, 8.978, 18.295], [6.568, 3.006, 20.856], [4.081, 3.112, 20.92], [6.343, 4.85, 24.263], [10.293, 3.099, 24.622], [1.087, 4.847, 24.257], [2.028, 3.4, 17.316], [4.598, 5.414, 13.907], [3.217, 10.253, 17.803], [5.088, 1.356, 22.684], [5.088, 8.35, 22.683], [7.492, 6.6, 24.677], [2.233, 6.6, 24.683], [4.045, 10.23, 20.833], [7.807, 8.349, 22.859], [10.335, 1.353, 22.665], [1.693, 4.921, 19.082], [1.399, 3.225, 20.838], [10.336, 8.354, 22.667], [7.565, 8.294, 15.617], [4.082, 6.457, 21.112], [6.344, 8.347, 24.261], [8.103, 6.359, 19.255], [7.491, 3.101, 24.679], [1.087, 8.351, 24.254], [9.292, 3.172, 21.116], [3.676, 10.103, 23.166], [5.047, 10.103, 24.638], [10.26, 3.745, 16.55], [2.232, 10.1, 24.687], [4.584, 0.949, 16.683], [2.132, 1.284, 19.446], [5.457, 4.821, 20.509], [7.077, 4.617, 19.118], [10.294, 6.601, 24.621], [5.047, 6.601, 24.643], [9.856, 1.847, 19.02], [4.916, 8.196, 20.567], [8.822, 10.273, 17.737], [1.45, 2.576, 15.611], [8.794, 8.36, 19.414], [0.374, 5.039, 20.676], [8.924, 3.101, 23.147], [0.421, 1.449, 20.608], [2.56, 1.352, 22.872], [10.335, 4.848, 22.669], [9.237, 4.217, 12.236], [2.562, 8.354, 22.873], [5.086, 4.854, 22.684], [9.676, 4.773, 18.976], [10.291, 10.106, 24.62], [7.806, 1.349, 22.868], [0.425, 6.274, 16.957], [5.388, 1.4, 20.447], [9.599, 5.761, 14.452], [10.419, 2.958, 14.184], [1.26, 9.999, 20.897], [6.258, 8.427, 16.701], [1.175, 6.855, 20.69], [2.55, 6.608, 12.787], [9.18, 6.432, 21.015], [7.88, 9.95, 19.622], [3.158, 1.572, 15.583], [0.544, 4.748, 17.636], [3.2, 5.031, 13.285], [10.371, 10.075, 17.198], [0.805, 9.343, 18.595], [8.238, 6.502, 17.325], [2.28, 4.082, 14.337], [7.206, 1.137, 19.271], [4.615, 1.851, 18.589], [6.35, 6.782, 20.174], [4.686, 5.29, 17.009], [3.262, 8.341, 19.425], [9.277, 4.138, 13.978], [7.762, 3.667, 14.692], [5.185, 9.573, 16.078], [5.476, 6.861, 16.982], [5.486, 4.13, 15.923], [3.257, 5.622, 16.462], [2.522, 9.881, 19.255], [0.499, 0.919, 16.383]]}, "structure_after_r2SCAN": {"cell_angstrom": [10.5, 10.5, 30.0], "elements": "O O O O O Si Si O O O O O O O Si O O Si O O O Si Si Si Si O O Si O O O Si O Si O O O O O O O Si O O O Si O Si O O Si Si O O Si O Si O O Si Si O O O Si O Si O O Si O Si Hf Hf Hf Hf Hf O O O O Hf O O Hf O Hf Hf Hf O O O O Hf O Hf O O O O O O O O O O O O O O O Hf Hf O Hf O Hf O O O Hf O Hf O O O O Hf O Hf O Hf Hf Hf O O O O O O O O O Hf O O O V O O O V O V V V O O O O O O V O V O O O O O V O", "tags": "1110111100111110000111101000101100000110110110000100000100101100011000012121212121222121221112221112222122112112122122121111221111112122122122111111111111111111111111111111", "positions_angstrom": [[11.02, 8.809, 15.817], [2.465, 7.762, 10.512], [2.339, 4.453, 9.995], [6.349, 4.383, 5.791], [7.103, 8.893, 9.437], [3.353, 7.82, 11.865], [2.64, 2.919, 10.789], [4.877, 7.353, 11.517], [3.03, 7.819, 6.143], [0.044, 4.913, 8.522], [10.208, 0.276, 9.993], [6.234, 5.035, 11.471], [8.626, 9.659, 11.771], [3.895, 3.857, 11.802], [2.363, 0.091, 11.831], [4.617, 9.996, 6.312], [5.6, 1.878, 5.797], [1.66, 4.864, 8.578], [2.139, 3.711, 7.546], [2.851, 1.619, 12.032], [7.531, 7.308, 11.457], [5.576, 3.589, 11.697], [2.463, 8.949, 9.413], [7.954, 4.515, 6.055], [6.177, 6.552, 10.944], [3.749, 8.804, 8.492], [10.024, 2.492, 7.477], [2.183, 3.877, 5.925], [5.857, 2.666, 10.398], [4.959, 3.397, 7.871], [0.793, 10.347, 12.325], [9.933, 2.921, 11.195], [3.728, 3.622, 5.495], [8.817, 10.15, 6.191], [9.662, 0.844, 5.46], [1.021, 2.878, 5.329], [1.15, 9.013, 8.49], [6.064, 3.012, 13.13], [6.24, 6.498, 9.322], [2.187, 6.271, 7.983], [0.989, 2.704, 10.915], [6.671, 3.106, 14.649], [5.723, 0.973, 8.27], [9.565, 8.288, 9.835], [2.487, 10.322, 10.24], [6.803, 7.678, 8.342], [1.872, 5.429, 5.516], [10.202, 9.527, 8.974], [5.679, 7.827, 7.173], [3.232, 9.334, 12.489], [5.149, 3.364, 6.243], [10.038, 2.383, 5.849], [9.385, 9.998, 7.693], [8.171, 4.303, 7.671], [5.798, 0.552, 6.688], [3.506, 2.168, 9.611], [9.48, 3.697, 8.419], [8.848, 3.365, 5.309], [9.329, 1.651, 12.001], [4.233, 8.568, 6.978], [8.18, 8.554, 10.654], [9.069, 3.148, 9.861], [7.244, 10.468, 6.308], [8.555, 5.945, 5.539], [9.135, 7.288, 6.258], [6.657, 1.704, 15.412], [5.013, 2.263, 9.033], [8.223, 7.359, 7.617], [0.26, 7.228, 6.436], [1.817, 6.752, 6.471], [8.934, 8.699, 5.457], [9.88, 0.19, 11.586], [1.866, 1.368, 24.034], [3.534, 3.192, 19.025], [4.461, 3.118, 22.95], [0.789, 8.402, 20.34], [9.709, 6.618, 22.926], [5.111, 4.677, 18.516], [3.344, 4.867, 22.654], [7.299, 9.705, 20.429], [8.589, 4.869, 22.642], [9.93, 7.159, 15.623], [5.831, 3.122, 24.423], [8.274, 10.112, 24.46], [7.126, 1.366, 24.046], [9.859, 10.314, 20.654], [4.462, 6.62, 22.947], [8.97, 2.971, 19.277], [9.707, 10.118, 22.925], [3.018, 3.116, 24.471], [7.244, 9.031, 18.03], [7.309, 3.025, 20.626], [4.828, 3.128, 20.692], [7.126, 4.868, 24.043], [11.076, 3.118, 24.401], [1.87, 4.865, 24.036], [2.695, 3.361, 17.109], [4.86, 5.51, 13.772], [3.76, 10.258, 17.539], [5.871, 1.374, 22.464], [5.871, 8.368, 22.463], [8.275, 6.618, 24.457], [3.016, 6.618, 24.463], [4.783, 10.242, 20.627], [8.59, 8.367, 22.639], [11.118, 1.371, 22.445], [2.411, 4.947, 18.835], [2.139, 3.247, 20.611], [11.119, 8.372, 22.446], [8.206, 8.311, 15.348], [4.834, 6.472, 20.89], [7.127, 8.365, 24.041], [8.84, 6.369, 19.038], [8.274, 3.119, 24.459], [1.87, 8.369, 24.034], [10.038, 3.183, 20.89], [4.459, 10.121, 22.946], [5.83, 10.121, 24.418], [10.893, 3.711, 16.399], [3.015, 10.119, 24.467], [5.158, 0.91, 16.462], [2.869, 1.289, 19.258], [6.198, 4.836, 20.284], [7.806, 4.638, 18.9], [11.077, 6.619, 24.401], [5.83, 6.62, 24.423], [10.602, 1.867, 18.802], [5.67, 8.208, 20.353], [9.516, 10.27, 17.575], [2.022, 2.541, 15.426], [9.514, 8.362, 19.202], [1.124, 5.062, 20.444], [9.707, 3.119, 22.926], [1.152, 1.463, 20.385], [3.343, 1.37, 22.651], [11.118, 4.866, 22.448], [9.625, 4.228, 12.144], [3.345, 8.372, 22.653], [5.869, 4.873, 22.464], [10.398, 4.815, 18.762], [11.074, 10.124, 24.4], [8.59, 1.367, 22.648], [1.08, 6.254, 16.696], [6.125, 1.416, 20.217], [10.169, 5.678, 14.308], [10.872, 2.853, 14.049], [2.011, 9.99, 20.666], [6.919, 8.442, 16.467], [1.934, 6.877, 20.474], [2.673, 6.672, 12.816], [9.945, 6.463, 20.796], [8.62, 9.956, 19.374], [3.766, 1.601, 15.35], [1.25, 4.756, 17.399], [3.446, 5.123, 13.193], [11.067, 10.019, 17.019], [1.507, 9.298, 18.403], [8.935, 6.563, 17.113], [2.603, 4.204, 14.31], [7.941, 1.153, 19.076], [5.31, 1.822, 18.365], [7.096, 6.8, 19.953], [5.278, 5.344, 16.822], [4.058, 8.38, 19.166], [9.763, 4.075, 13.863], [8.202, 3.671, 14.505], [5.793, 9.539, 15.858], [6.179, 6.848, 16.766], [5.937, 4.132, 15.715], [3.825, 5.732, 16.375], [3.238, 9.886, 19.072], [1.162, 0.866, 16.215]]}, "run_times": ["melt and quench of 2 cells with the learned potential PET-MAD, 64 runs (172 atoms): 2,081 to 5,936 s each on 4 vCPUs (AMD EPYC, Intel Xeon).", "r²SCAN relaxation, 128 runs (172 atoms): 104 to 733 s each on 16 vCPUs (AMD EPYC, Intel Xeon).", "HSE06 single point, 4 runs (172 atoms): 557 to 805 s each on 16 vCPUs (AMD EPYC)."]}